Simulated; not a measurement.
{"formula": "YFeO3", "space_group": "Pnma", "property": "relaxed structure and ground state", "method": {"name": "vdW-DF2", "program": "VASP 6.6.1", "in_general": "The crystal is relaxed with density functional theory in VASP, a plane-wave PAW code, using vdW-DF2, a nonlocal van der Waals functional, with spin. DFT starts from a learned potential's guess (PET-MAD or PET-OMat) where that lies near the starting structure, and from the starting structure too where the guess goes far. A few collinear magnetic orders are tried wherever a moment survives, and the relaxation keeps the starting symmetry unless such an order lowers it. All this is at 0 K, for perfectly ordered crystals, without zero-point energy, spin–orbit coupling or a Hubbard U. VASP gives the energies, forces and stresses, and our own optimiser moves the atoms and the cell, with the stress corrected for the finite cutoff.", "caveats": ["This functional's exchange is a GGA's, which makes a magnetic insulator's gap far too narrow, or closes it. In our test rev-vdW-DF2 gave NiCl₂ 1.0 eV, where HSE06 gave 4.2."]}, "notes": ["This functional's exchange is a GGA's, which makes a magnetic insulator's gap far too narrow, or closes it. In our test rev-vdW-DF2 gave NiCl₂ 1.0 eV, where HSE06 gave 4.2."], "values": {"volume_Å3_per_atom": 12.03, "density_g_per_cm3": 5.32, "formation_energy_eV_per_atom": -2.753, "band_gap_eV": 0.55, "least_direct_gap_eV": 0.55, "magnetic_order": "antiferromagnetic", "net_spin_moment_μB_per_formula_unit": 0.0, "largest_atomic_spin_moment_μB": 3.54}, "structure": {"cell": {"a": 5.75, "b": 7.776, "c": 5.381}, "sites": [["Y", "4c", 0.0718, 0.25, 0.4813], ["Fe", "4a", 0, 0, 0], ["O", "4c", 0.4562, 0.25, 0.6168], ["O", "8d", 0.1924, 0.5594, 0.6925]], "relaxed_in": "vdW-DF2", "starting_structure": "a measured one from the Crystallography Open Database", "before_relaxation": {"space_group": "Pnma", "cell": {"a": 5.588, "b": 7.595, "c": 5.274}, "sites": [["Y", "4c", 0.0685, 0.25, 0.4821], ["Fe", "4a", 0, 0, 0], ["O", "4c", 0.4603, 0.25, 0.6104], ["O", "8d", 0.1954, 0.5567, 0.6922]]}}, "measured": ["Measured at an unlisted temperature: a = 5.588 Å, b = 7.595 Å and c = 5.274 Å (Acta Crystallographica B, 1995; COD 2101386). The relaxed volume is 7.5% larger. In the measured cell, the relaxed fractional coordinates put every atom within 0.05 Å of its measured place."], "notes_on_the_results": {"notes": ["Relaxed YFeO₃: space group Pnma, 20 atoms in the primitive cell, 12.03 Å³ per atom, 5.32 g/cm³", "Neighbours: Y has 8 O at 2.26 to 2.75 Å [1 more O at 3.29 Å]. Fe has 6 O (2 at 2.04, 2 at 2.06 and 2 at 2.10 Å) [FeO₆ octahedron]. O1 has 2 Fe at 2.06 Å and 2 Y at 2.26 and 2.33 Å. O2 has 2 Fe at 2.04 and 2.10 Å (144° apart) and 3 Y (1 at 2.32, 1 at 2.54 and 1 at 2.75 Å). The shortest Y–Fe distance is 3.14 Å, Y–Y 3.80 Å and Fe–Fe 3.89 Å.", "Formation energy: −2.753 eV per atom, from hcp Y (space group P6_3/mmc), ferromagnetic bcc Fe (space group Im-3m) and O₂ molecules.", "Magnetism: antiferromagnetic, with no net moment. Spins are opposed in all of the Fe–Fe pairs at 3.89 Å and in all at 3.94 Å. The spins form alternating (110) layers, 2.3 Å apart. The pairs that O bridges at over 140° are Fe–O–Fe at 3.89 Å (142°) and 3.94 Å (144°), all opposed. The moments within atomic spheres, whose radii are about 0.4 of each atom's shortest bond and so grow with it, are Fe ±3.54 μB.", "This is the lowest state found from 35 collinear starts. On one structure close to the final one, rougher runs with fewer k-points give the states these energies in meV per Fe, by the share of Fe–Fe pairs that are opposed: this order (all at 3.89 Å and all at 3.94 Å), −223; none at 3.89 Å and all at 3.94 Å, −136; half at 3.89 Å and half at 3.94 Å, −83; none at 3.89 Å and half at 3.94 Å, −61; parallel, 0. With each relaxed and with the full k-points, this state lies 120 meV per Fe below parallel spins. The list leaves out further states, from −47 up. In the list, the states at −136, −61 and 0 are metals.", "Band gap (vdW-DF2): 0.55 eV, direct, at the zone-boundary point k = (0, 0.5, 0.5). Here k is in the reciprocal axes of the conventional cell."]}, "run_times": {"this_calculation": ["VASP, vdW-DF2 single point, 49 runs: from 65 s (20 atoms, 36 k-points, light settings) to 79 min (40 atoms, 3×3×3 k-mesh, spin-polarised, light settings) on 32 vCPUs, summing to 10 h.", "The learned potential PET-OMat, finite-difference Hessian to precondition DFT's relaxation, 7 runs: from 8 s to 14 s (both of those: 20 atoms) on 4 vCPUs, summing to 72 s.", "VASP, vdW-DF2 relaxation, 7 runs (spin-polarised): from 20 min (20 atoms, 54 k-points, 6 steps) to 4.0 h (20 atoms, 90 k-points, 14 steps) on 32 vCPUs, summing to 11 h.", "VASP, vdW-DF2 single point with band energies (20 atoms, 90 k-points, bands at 196 k-points, spin-polarised): 98 min on 32 vCPUs (AMD EPYC).", "Together these used 746 vCPU-hours."]}}